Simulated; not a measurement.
{"formula": "V2CoPt", "space_group": "P4/mmm", "property": "magnetic ground state among collinear orders", "method": {"name": "r²SCAN", "program": "dft", "known_error": "On metals of V to Ni other than oxides and halides in our tests, it told rightly whether a magnet has a net moment or is an antiferromagnet in 82 of 96, made strong magnets' net moments 14% too large on average, and gave moments to 13 of 22 that have no magnetic order. Its competing phases and elements may have used any of our builds. Put on one zero, their energies agreed within 0.13 meV per atom in nine of ten, but about one magnetic run in fifty ended in another state."}, "notes": ["The moments are spins alone, and a site's is that within a sphere whose radius is about 0.4 of its atom's shortest bond.", "The values with spin–orbit coupling rest on a further run, with no atom moved and the spins started along c. All the others leave it out.", "r²SCAN puts the magnetic metals Cr, Fe and Co too low in energy beside many of their compounds, so one that has been made can seem unstable, most of all where that element is among its competing phases.", "Plain r²SCAN's moments in the antiferromagnetic metals that we tested were about right where the measured ones are large, but 1 to 2 μB too high where those are about 2 μB or less. Plain r²SCAN also gives moments, small or large, to many metals that have no magnetic order."], "caution": "Some of these results are doubtful; see the notes after them.", "values": {"magnetic_order": "antiferromagnetic", "kind_of_order_is_decided_in_this_method": true, "net_moment_μB_per_formula_unit": 0.0, "site_moments_μB": {"Co": [1.13, -1.13], "Pt": [0.06, -0.06]}, "with_spin_orbit": {"sizes_of_spin_moments_μB": {"Co": 1.13}, "net_spin_moment_μB_per_formula_unit": 0.0}, "without_it_on_the_same_k_points": {"sizes_of_spin_moments_μB": {"Co": 1.12}, "net_spin_moment_μB_per_formula_unit": 0.21}, "list_of_orders": [{"order": "the ground state's order (spins opposed in none of the Co–Co pairs at 3.69 Å and all at 3.74 Å)", "energy_meV_per_magnetic_atom": -58}, {"order": "spins opposed in all of the Co–Co pairs at 3.69 Å and all at 3.74 Å (0.7 μB on Co)", "energy_meV_per_magnetic_atom": -1.1}, {"order": "spins opposed in half of the Co–Co pairs at 3.69 Å and none at 3.74 Å (0.5 μB on Co)", "energy_meV_per_magnetic_atom": -0.9}, {"order": "no moments", "energy_meV_per_magnetic_atom": 0}]}, "structure": {"cell": {"a": 3.72, "c": 3.724}, "sites": [["V", "2e", 0, 0.5, 0.5], ["Co", "1a", 0, 0, 0], ["Pt", "1c", 0.5, 0.5, 0]], "relaxed_in": "r²SCAN", "starting_structure": "a calculated one, made by putting other elements into a structure from the Materials Project or the Crystallography Open Database and relaxing it with the learned potential PET-OMat"}, "ground_state": {"method": "r²SCAN", "program": "dft", "energy_above_hull_meV_per_atom": 63}, "notes_on_the_results": {"notes": ["By their coarse meshes of k-points, the list's energies can be several meV off.", "Spins are opposed in 1/3 of the Co–Co pairs at 3.72 Å and in 2/3 at 5.26 Å. The spins form alternating (001) layers, 3.7 Å apart.", "This is the lowest state found from ten collinear starts. The list's distances and energies, per Co, are from rougher runs with fewer k-points, on the structure relaxed from parallel spins. With the two compared states relaxed and with the full k-points, this state lies 67 meV per Co below the state without moments."]}}